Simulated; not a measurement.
{"formula": "Zr2Pt2GaBi", "space_group": "I-42d", "property": "dielectric response", "method": {"name": "r²SCAN perturbation theory, at 0 K", "program": "dft", "known_error": "In our tests of r²SCAN on salts of Pb or Bi, without spin–orbit coupling, the static permittivity was typically 17% from the measured one and up to 68% (12 crystals), and the electronic permittivity was typically 26% too low where it was over 10 (6 crystals)."}, "notes": ["The indices and the reflectance, at normal incidence, hold well below the gap and above the vibrations, and the polarisability is by Clausius and Mossotti's relation. A single permittivity is a mean over directions, and the single index and the reflectance follow from the mean electronic permittivity. The principal indices are listed lowest first, and the birefringence is their spread.", "Tensors have x along a and y in the plane of a and b, and a Born tensor is that of the atom at its site's listed position, with a row for each direction of the field.", "The listed frequencies are harmonic, at Γ and transverse, with each degenerate set given once. Stability away from Γ wasn't calculated.", "The static permittivity is for a cell that keeps its shape, so it leaves out any part from a piezoelectric strain.", "The remaining notes are on the crystal's structure and ground state.", "In an intermetallic compound, boride, carbide or silicide of a transition metal, the gap in r²SCAN can be too wide as well as too narrow.", "With spin–orbit coupling a gap in r²SCAN is usually too narrow, so it needn't be nearer the real one than the gap without."], "caution": "Some of these results are doubtful; see the notes after them.", "structure": {"cell": {"a": 6.359, "c": 12.672}, "sites": [["Zr", "8c", 0, 0, 0.2442], ["Pt", "8d", 0.2343, 0.25, 0.125], ["Ga", "4a", 0, 0, 0], ["Bi", "4b", 0, 0, 0.5]], "relaxed_in": "r²SCAN", "starting_structure": "a calculated one from the Open Quantum Materials Database"}, "values": {"static_permittivity": 21.9, "electronic_permittivity": 17.7, "ionic_permittivity": 4.23, "refractive_index": 4.21, "principal_refractive_indices": [4.204, 4.204, 4.215], "birefringence": 0.011, "reflectance_below_the_gap": 0.379, "electronic_polarisability_Å3_per_formula_unit": 25.9, "static_permittivity_tensor": [[21.8, 0, 0], [0, 21.8, 0], [0, 0, 22.2]], "electronic_permittivity_tensor": [[17.7, 0, 0], [0, 17.7, 0], [0, 0, 17.8]], "born_charges_e": [{"site": "Zr", "mean": 2.48, "tensor": [[2.77, 0.48, 0], [0.43, 2.22, 0], [0, 0, 2.46]]}, {"site": "Pt", "mean": -3.73, "tensor": [[-3.74, 0, 0], [0, -3.73, -0.27], [0, -0.58, -3.72]]}, {"site": "Ga", "mean": 1.48, "tensor": [[1.53, 0.22, 0], [-0.22, 1.53, 0], [0, 0, 1.39]]}, {"site": "Bi", "mean": 1.0, "tensor": [[0.95, -0.27, 0], [0.27, 0.95, 0], [0, 0, 1.12]]}], "infrared_active_frequencies_cm-1": [82, 93, 101, 113, 120, 129, 147, 155, 167, 183, 191, 197, 218, 228], "permittivity_that_each_adds": [0.08, 0.14, 0.3, 0.01, 0.0, 0.04, 0.02, 1.22, 0.74, 0.77, 0.01, 0.41, 0.14, 0.37], "other_optical_frequencies_cm-1": [85, 112, 115, 134, 135, 156, 194, 196, 219], "highest_polar_longitudinal_frequency_cm-1": 232}, "ground_state": {"method": "r²SCAN", "program": "dft", "energy_above_hull_meV_per_atom": 0, "magnetic_order": "none"}, "notes_on_the_results": {"notes": ["The k-mesh may be coarse for the vibrations. It wasn't refined further, since a small error in their forces would change the static permittivity by under 4%.", "The least direct gap is only 1.08 eV in r²SCAN, whose gaps are usually too narrow, and spin–orbit coupling is left out, so the electronic permittivity and the figures that follow from it may be far off.", "Of the 4.23 that the ions add to the mean permittivity, 1.22 comes from the vibration at 155 cm⁻¹ (kinetic energy 48% Ga, 32% Pt and 16% Bi), 0.77 from that at 183 cm⁻¹ (68% Zr, 17% Ga and 13% Pt) and 0.74 from that at 167 cm⁻¹ (71% Ga and 26% Pt). The lowest vibration that adds 0.1 or more is at 93 cm⁻¹ (81% Pt and 13% Bi), and adds 0.14. The polar vibrations' mean frequency, weighted by what each adds and taken over inverse squares, is 156 cm⁻¹. That leaves out those under 93 cm⁻¹, which together add only 0.08.", "The lowest optical vibration's kinetic energy is 52% Bi and 37% Pt, and the highest one's 78% Zr and 12% Ga."]}, "run_times": {"this_property": ["r²SCAN DFPT Γ-point phonons, permittivity and Born charges with their ground state (12 atoms, 5×5×5 k-mesh, further k-points of its own for the field's response): 84 s on 16 vCPUs (AMD EPYC)."]}}